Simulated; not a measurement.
{"formula": "YSc2PdO", "space_group": "P4/mmm", "property": "relaxed structure and formation energy", "method": {"name": "r²SCAN", "program": "dft", "known_error": "On compounds other than oxides and halides in our tests, it missed measured formation enthalpies by 0.06 eV per atom and volumes by 1.6% on average. Its competing phases and elements may have used any of our builds. Put on one zero, their energies agreed within 0.13 meV per atom in nine of ten, but about one magnetic run in fifty ended in another state."}, "notes": ["A learned potential took the relaxation's first steps, and DFT finished it. No distortion of lower symmetry was looked for, except any that an order of spins or orbitals brings, so the crystal may be unstable against one.", "The hull is built from a list of measured and predicted phases of these elements, in the same method. Most of those were relaxed by a learned potential and then loosely by DFT, which in a few left the potential's cell as it was.", "In our tests the cohesive energies of 22 transition metals missed by 0.4 eV per atom on average, and a compound carries its elements' errors in proportion.", "The states at the Fermi level are averaged over about 0.1 eV.", "Our list of phases has no other structure of this formula, so none was compared."], "caution": "Some of these results are doubtful; see the notes after them.", "structure": {"cell": {"a": 4.317, "c": 4.769}, "sites": [["Y", "1a", 0, 0, 0], ["Sc", "2e", 0, 0.5, 0.5], ["Pd", "1c", 0.5, 0.5, 0], ["O", "1b", 0, 0, 0.5]], "relaxed_in": "r²SCAN", "before_relaxation": {"source": "a calculated one from the Alexandria database", "space_group": "P4/mmm", "cell": {"a": 4.341, "c": 4.803}, "sites": [["Y", "1a", 0, 0, 0], ["Sc", "2e", 0, 0.5, 0.5], ["Pd", "1c", 0.5, 0.5, 0], ["O", "1b", 0, 0, 0.5]]}}, "values": {"formation_energy_eV_per_atom": -1.585, "energy_above_hull_meV_per_atom": 113, "cohesive_energy_eV_per_atom": 5.41, "band_gap_eV": 0.0, "states_at_fermi_level_per_eV_per_atom": 0.97, "unenhanced_sommerfeld_coefficient_mJ_per_K2_per_mol_of_atoms": 2.29, "density_g_per_cm3": 5.63, "volume_Å3_per_atom": 17.78, "magnetic_order": "ferromagnetic", "kind_of_order_is_decided_in_this_method": false, "net_moment_μB_per_formula_unit": 0.66, "dimensions_of_bonding": 3, "is_polar": false, "nearest_neighbours_Å": {"Sc–O": 2.16, "Y–O": 2.38, "Y–Pd": 3.05}, "neighbours": {"Y": "2 O at 2.38 Å (180° apart), 4 Pd at 3.05 Å and 8 Sc at 3.22 Å", "Sc": "2 O at 2.16 Å (180° apart), 4 Sc at 3.05 Å, 4 Y at 3.22 Å and 4 Pd at 3.22 Å", "Pd": "4 Y at 3.05 Å and 8 Sc at 3.22 Å [cuboctahedron]", "O": "4 Sc at 2.16 Å and 2 Y at 2.38 Å [OSc₄Y₂ octahedron]"}, "lowest_mixture_of_other_formulas": [{"formula": "Sc3PdO", "space_group": "I4/mcm", "share_of_atoms": 0.571, "formation_energy_eV_per_atom": -1.711, "structure_is_by_analogy": true}, {"formula": "YScPd", "space_group": "Pnma", "share_of_atoms": 0.171, "formation_energy_eV_per_atom": -0.655, "structure_is_by_analogy": true}, {"formula": "Y2O3", "space_group": "Ia-3", "share_of_atoms": 0.143, "formation_energy_eV_per_atom": -3.871, "structure_is_from": "the Materials Project"}, {"formula": "Y3Pd", "space_group": "Pnma", "share_of_atoms": 0.114, "formation_energy_eV_per_atom": -0.481, "structure_is_from": "the Materials Project"}], "energy_above_that_mixture_meV_per_atom": 113}, "notes_on_the_results": {"notes": ["The formation energy is relative to hcp Y (ferromagnetic in r²SCAN, unlike the real metal; the moments lower that metal by about 40 meV per Y atom), hcp Sc (ferromagnetic in r²SCAN, unlike the real metal; the moments lower that metal by about 40 meV per Sc atom), fcc Pd (ferromagnetic in r²SCAN, unlike the real metal; the moments lower that metal by about 10 meV per Pd atom) and O₂ molecules.", "The magnetic order is undecided, since the lowest states are too close to rank with confidence. DFT often gives a metal weak moments that the real one lacks, so this one's may not be real."]}, "run_times": {"relaxation_and_ground_state": ["The learned potential PET-MAD, first guess at the structure, which DFT may not use (5 atoms): 9 s on 4 vCPUs (Intel Xeon).", "r²SCAN single point, 11 runs (5 atoms): from 4 s (96 k-points, spin-polarised) to 25 s (896 k-points, spin-polarised) on 4 vCPUs, summing to 98 s.", "r²SCAN single point (10 atoms, 200 k-points, spin-polarised, light settings): 10 s on 16 vCPUs (Intel Xeon).", "r²SCAN relaxation, 2 runs (5 atoms): 9 s (896 k-points, 4 steps) and 21 s (400 k-points, spin-polarised, 5 steps) on 4 vCPUs.", "r²SCAN single point with band energies (5 atoms, 896 k-points, bands at 228 k-points, spin-polarised): 11 s on 16 vCPUs (Intel Xeon).", "Together these used 15 vCPU-minutes."]}}